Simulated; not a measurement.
{"subject": "InGaZnO₄ with Cr on 11.1% of the Ga sites (1.4×10²¹ cm⁻³)", "series": ["Dopants on 11.1% of the Ga sites of InGaZnO₄ (1.4×10²¹ cm⁻³)", "Cr on Ga in InGaZnO₄"], "host": {"name": "InGaZnO₄", "space_group": "R3m", "conventional_vectors_ang": {"a": [-1.655, 2.867, 0.0], "b": [3.311, 0.0, 0.0], "c": [0.0, 0.0, -25.765]}, "about": "Its lattice was relaxed beforehand in our DFT code, with r²SCAN. It's a crystal with its Ga and Zn in separate layers. Real IGZO has those mixed, and in transistors is mostly amorphous.", "conduction_edge_at": "Γ", "valence_edge_at": "0.33 of the way from Γ to Z"}, "cell": {"about": "One neutral dopant in a periodic cell with the undoped lattice, so the dopants form an ordered array, all of them substitutional, with no pairs, clusters or compensating defects. It doesn't show whether so much can be dissolved, or how much of it would be active in a real sample. In particular, one neutral dopant can't form a negative DX centre by taking another's electron.", "formula": "Zn9In9Ga8O36Cr", "nearest_dopants_apart_ang": 9.9, "vectors_ang": [[-4.966, 8.601, 0.0], [9.932, 0.0, 0.0], [4.966, -0.956, -8.588]]}, "structure": {"method": "r²SCAN in VASP 6.6.1 (our patched build), on a k-mesh of 3×3×3, through Γ, with our own optimiser. PBEsol first relaxed 7 starts with no symmetry in a cell of 63 atoms: the dopant on its site, with its neighbours moved out or in, with a bond broken in either of two ways, and shaken. r²SCAN then relaxed the lowest few there, each with the symmetry that it nearly had, and the best once more with no symmetry and a bond stretched. That search was repeated in a cell of 28 atoms, where free electrons cost more, and its best form, if new, was tried too. A form with less symmetry is taken only if it's lower by about 0.03 eV. In r²SCAN, a dopant whose valence differs from the replaced atom's began with a moment, and unless one is given lost it, or was lower without it. A hybrid's own relaxation, which wasn't run, might trap a carrier that this leaves free.", "known_error": "The search can miss a lower form for a dopant with two or more spare electrons. ", "site": "Ga site, beside 5 O", "point_group": "m", "dopant's_move_ang": 0.04, "bonds_ang": ["O 1.924", "O 1.940", "O 1.940", "O 1.963", "O 1.975"], "moment_bohr_magnetons": 3.0, "the_replaced_atom's_bonds_ang": ["O 1.911", "O 1.911", "O 1.911", "O 1.954", "O 1.971"], "atoms_near_the_dopant_ang": ["Cr 0.000 0.000 0.000", "O 0.000 -1.924 -0.011", "O -1.716 0.906 -0.010", "O 1.716 0.906 -0.010", "O 0.000 -0.014 1.963", "O 0.000 -0.005 -1.975", "Zn -1.678 0.915 -2.531", "Zn 1.678 0.915 -2.531", "Zn 0.000 -1.929 -2.523", "Ga -1.673 2.827 0.007", "Ga 1.673 2.827 0.007", "Ga 1.654 -2.892 0.007", "Ga -1.654 -2.892 0.007", "Ga 3.337 -0.051 0.008", "Ga -3.337 -0.051 0.008", "In -1.661 0.916 3.030", "In 1.661 0.916 3.030", "In 0.000 -1.943 3.027", "O 0.000 3.762 -0.011", "O -1.661 2.827 1.956", "O 1.661 2.827 1.956", "O -1.665 2.826 -1.962", "O 1.665 2.826 -1.962", "O 3.320 -1.958 -0.009", "O -3.320 -1.958 -0.009", "O 3.322 -0.050 1.968", "O -3.322 -0.050 1.968", "O 3.325 -0.053 -1.974", "O -3.325 -0.053 -1.974", "O 1.650 -2.897 -1.963", "O 1.651 -2.900 1.959", "O -1.650 -2.897 -1.963", "O -1.652 -2.900 1.959"], "notes": ["This cell's shape keeps only a mirror of the crystal's symmetry."]}, "lattice_strain": {"method": "r²SCAN in VASP 6.6.1 (our patched build): the doped cell's stress, less the undoped cell's and corrected for the plane waves' cutoff and the forces left on its atoms, over the host's stiffness. This is the strain that would free the cell, to first order, averaged over the dopant's orientations. It includes the free carriers' own effect. The bands below are at the undoped lattice, and the gap's further change is the undoped host's under this strain, in r²SCAN.", "known_error": "Against measured lattices, for 17 dopants in Si, Ge, diamond, GaAs, GaSb and two oxides, the median error in the strain over the dopants' density was 0.25 Å³, or 9%, with every sign right, which passed our check. In those oxides, Nb's in SrTiO₃ was 1% too large, and Sn's in In₂O₃ 37% too small. It has no layered host.", "mean_linear_strain_percent": 0.049, "by_axis_percent": {"across c": 0.099, "along c": -0.051}, "linear_strain_over_the_dopants'_density_ang3": 0.36, "gap's_further_change_eV": -0.003}, "bands": {"method": "Each method is a self-consistent run in VASP 6.6.1 (our patched build) on the structure above, with a Gaussian smearing of 0.08 eV and no spin–orbit coupling. Our own script unfolds its orbitals by projecting them on the host's Bloch states. A doped cell's band edge is where most of the weight of the host's edge state has gone, so the dopant's own states may lie in the gap beyond it. Where the dopant splits degenerate states, an edge or valley is the mean of those that fold onto one k-point of the cell. Changes are from the same cell with no dopant, and an edge's own shift is against the mean potential at the cores of the host's atoms beyond the dopant's neighbours. A share on an atom is that of the weight within all the atoms' spheres. Carriers count as free where over half of their orbital (or 35%, if that gives a whole number of them) lies on the host's few states nearest the edge, or nearly all on its nearest dozen, and the edge itself holds some. Two filled orbitals that share one such state evenly count as one. The plane waves reach 430 eV, with the PAW files Cr_sv_GW, Ga_d_GW, In_d_GW, O_GW and Zn_GW. The structure and its strain were calculated with Cr_pv. The array folds host states near the conduction edge onto each other, and the dopant's self-consistent potential mixes them. The scattering potential is the root-mean-square matrix element between those that first become nearly level, about 1.51 eV from the edge and 0.73 Å⁻¹ apart, times the cell's volume. Where a second band is nearly level at the same wavevector, the mean includes the element with it too, which may be zero by symmetry. In the Born approximation the rate of scattering between them goes as its square. It isn't a mobility, and says nothing of scattering between other states. It's left out where the dopant mixes them strongly with further levels. Levels are from the doped cell's valence edge, and their ranges are over the k-points that were run. The dopant's own are the states with over a quarter of their weight on it, within the energies that were looked at. For these levels, an edge that isn't well defined is taken as the undoped cell's, aligned by the potential at the cores, or, in a cell with no free carriers or partly filled band, as its lowest empty level, if that is higher.", "known_error": "Which of a dopant's carriers are bound, and its own levels, weren't checked against measurements, and one dopant in a cell can't be a mixture of charge states. Mo on 6.25% of In₂O₃'s In sites has no free electrons here in HSE06, though measured Mo-doped films have 2 to 5×10²⁰ cm⁻³. In our tests on F in ZnO and Al in Si, a cutoff of 620 eV with finer grids moved the meta-GGAs' change of gap, Fermi level and mass by at most 1%. For Al in 54 atoms of Si, a finer k-mesh moved HSE06's by 3%, 1% and under 1%. The array's shape matters. For 147 dopants in two shapes of cell, scaled to one concentration, r²SCAN's change of gap differed by a median of 0.012 eV (28% of it), and for one in ten by over 0.04 eV, or more than its own size. ", "HSE06, a screened hybrid": {"k_mesh": "2×2×2, shifted off Γ", "spin": "It was started with a moment, and the array's moments are all parallel. An edge's level is the two spins' mean.", "outcome": "It gives no free carriers.", "moment_bohr_magnetons": {"cell": 3.0, "in_the_dopant's_sphere": 2.66, "in_its_neighbours'": 0.03}, "undoped_gap_eV": 2.995, "conduction_edge": {"shift_eV": 0.105, "weight_kept_percent": 98, "on_the_dopant_percent": 0.4, "minority_spin_over_majority_eV": 0.019}, "valence_edge": {"note": "It isn't well defined, since the dopant spreads its weight over levels that lie well apart.", "split_in_the_majority_spin_between": [{"shift_eV": -0.109, "weight_percent": 66}, {"shift_eV": 0.307, "weight_percent": 25}]}, "gap_between_the_cell's_filled_and_empty_bands_at_the_k_points_run_eV": 2.482, "conduction_band_at_the_level_that_one_electron_for_each_dopant_would_reach": {"slope_over_the_undoped_band's": 0.93, "with_only_the_seven_nearest_put_down_to_the_array": 0.93, "with_the_array's_own_slowing": 0.91, "weight_kept_percent": 90, "on_the_dopant_percent": 5.8, "mostly_in_its_shell": "d", "on_the_replaced_atom_when_undoped_percent": 1.8}, "scattering_potential_for_electrons_eV_ang3": 56.0, "impurity_bands_in_the_gap": [{"spin": "majority", "mean_eV": 0.25, "range_eV": [0.18, 0.33], "filled_percent": 100, "on_the_dopant_percent": 46, "on_its_neighbours_percent": 24, "can_hold_electrons": 2}, {"spin": "majority", "mean_eV": 0.56, "range_eV": [0.53, 0.61], "filled_percent": 100, "on_the_dopant_percent": 56, "on_its_neighbours_percent": 25, "can_hold_electrons": 1}], "dopant's_own_levels": [{"shell": "d", "lies": "in the gap", "spin": "majority", "mean_eV": 0.37, "range_eV": [0.2, 0.6], "filled_percent": 100, "on_the_dopant_percent": 50}, {"shell": "d", "lies": "in the conduction band", "spin": "majority", "mean_eV": 4.08, "range_eV": [3.91, 4.15], "filled_percent": 0, "on_the_dopant_percent": 68}, {"shell": "d", "lies": "in the conduction band", "spin": "majority", "mean_eV": 5.46, "range_eV": [5.34, 5.57], "filled_percent": 0, "on_the_dopant_percent": 52}, {"shell": "d", "lies": "in the conduction band", "spin": "minority", "mean_eV": 5.5, "range_eV": [5.43, 5.66], "filled_percent": 0, "on_the_dopant_percent": 69}, {"shell": "d", "lies": "in the conduction band", "spin": "minority", "mean_eV": 6.36, "range_eV": [6.08, 7.04], "filled_percent": 0, "on_the_dopant_percent": 65}], "energies_looked_at_eV": [-1.2, 6.6]}, "r²SCAN, a meta-GGA": {"k_mesh": "3×3×3, through Γ", "spin": "It was started with a moment, and the array's moments are all parallel. An edge's level is the two spins' mean.", "outcome": "It gives no free carriers.", "moment_bohr_magnetons": {"cell": 3.0, "in_the_dopant's_sphere": 2.61, "in_its_neighbours'": 0.06}, "undoped_gap_eV": 1.749, "gap_change_eV": 0.149, "conduction_edge": {"shift_eV": 0.109, "weight_kept_percent": 98, "on_the_dopant_percent": 0.4, "minority_spin_over_majority_eV": 0.023}, "valence_edge": {"shift_eV": -0.041, "weight_kept_percent": 87, "on_the_dopant_percent": 2.5, "minority_spin_over_majority_eV": 0.056}, "gap_between_the_cell's_filled_and_empty_bands_at_the_k_points_run_eV": 0.881, "conduction_band_at_the_level_that_one_electron_for_each_dopant_would_reach": {"slope_over_the_undoped_band's": 0.95, "with_only_the_seven_nearest_put_down_to_the_array": 0.95, "with_the_array's_own_slowing": 0.94, "weight_kept_percent": 93, "on_the_dopant_percent": 3.7, "mostly_in_its_shell": "d", "on_the_replaced_atom_when_undoped_percent": 1.8}, "scattering_potential_for_electrons_eV_ang3": 70.0, "impurity_bands_in_the_gap": [{"spin": "majority", "mean_eV": 0.66, "range_eV": [0.61, 0.71], "filled_percent": 100, "on_the_dopant_percent": 67, "on_its_neighbours_percent": 18, "can_hold_electrons": 2}, {"spin": "majority", "mean_eV": 0.96, "range_eV": [0.94, 1.01], "filled_percent": 100, "on_the_dopant_percent": 69, "on_its_neighbours_percent": 19, "can_hold_electrons": 1}], "dopant's_own_levels": [{"shell": "d", "lies": "in the gap", "spin": "majority", "mean_eV": 0.76, "range_eV": [0.61, 1.01], "filled_percent": 100, "on_the_dopant_percent": 67}, {"shell": "d", "lies": "in the conduction band", "spin": "majority", "mean_eV": 2.54, "range_eV": [2.42, 2.76], "filled_percent": 0, "on_the_dopant_percent": 74}, {"shell": "d", "lies": "in the conduction band", "spin": "minority", "mean_eV": 3.75, "range_eV": [3.57, 3.89], "filled_percent": 0, "on_the_dopant_percent": 68}, {"shell": "d", "lies": "in the conduction band", "spin": "majority", "mean_eV": 4.2, "range_eV": [3.81, 4.53], "filled_percent": 0, "on_the_dopant_percent": 54}, {"shell": "d", "lies": "in the conduction band", "spin": "minority", "mean_eV": 4.67, "range_eV": [4.4, 4.92], "filled_percent": 0, "on_the_dopant_percent": 74}], "energies_looked_at_eV": [-1.1, 5.4], "notes": ["The cell's own gap is narrower than that between these edges, since other states lie between them."]}, "TASK, a meta-GGA made for band gaps": {"k_mesh": "3×3×3, through Γ", "spin": "It was started with a moment, and the array's moments are all parallel. An edge's level is the two spins' mean.", "outcome": "It gives no free carriers.", "moment_bohr_magnetons": {"cell": 3.0, "in_the_dopant's_sphere": 2.77, "in_its_neighbours'": -0.09}, "undoped_gap_eV": 2.671, "gap_change_eV": 0.157, "conduction_edge": {"shift_eV": 0.115, "weight_kept_percent": 98, "on_the_dopant_percent": 0.4, "minority_spin_over_majority_eV": 0.036}, "valence_edge": {"shift_eV": -0.042, "weight_kept_percent": 86, "on_the_dopant_percent": 2.9, "minority_spin_over_majority_eV": 0.059}, "gap_between_the_cell's_filled_and_empty_bands_at_the_k_points_run_eV": 1.235, "scattering_potential_for_electrons_eV_ang3": 74.0, "impurity_bands_in_the_gap": [{"spin": "majority", "mean_eV": 0.66, "range_eV": [0.6, 0.71], "filled_percent": 100, "on_the_dopant_percent": 67, "on_its_neighbours_percent": 18, "can_hold_electrons": 2}, {"spin": "majority", "mean_eV": 0.99, "range_eV": [0.97, 1.03], "filled_percent": 100, "on_the_dopant_percent": 69, "on_its_neighbours_percent": 19, "can_hold_electrons": 1}, {"spin": "majority", "mean_eV": 2.32, "range_eV": [2.27, 2.36], "filled_percent": 0, "on_the_dopant_percent": 80, "on_its_neighbours_percent": 13, "can_hold_electrons": 1}], "dopant's_own_levels": [{"shell": "d", "lies": "in the gap", "spin": "majority", "mean_eV": 0.66, "range_eV": [0.6, 0.71], "filled_percent": 100, "on_the_dopant_percent": 67}, {"shell": "d", "lies": "in the gap", "spin": "majority", "mean_eV": 0.99, "range_eV": [0.97, 1.03], "filled_percent": 100, "on_the_dopant_percent": 69}, {"shell": "d", "lies": "in the gap", "spin": "majority", "mean_eV": 2.32, "range_eV": [2.28, 2.36], "filled_percent": 0, "on_the_dopant_percent": 80}, {"shell": "d", "lies": "in the conduction band", "spin": "majority", "mean_eV": 3.95, "range_eV": [3.86, 4.01], "filled_percent": 0, "on_the_dopant_percent": 65}, {"shell": "d", "lies": "in the conduction band", "spin": "minority", "mean_eV": 5.3, "range_eV": [4.75, 5.81], "filled_percent": 0, "on_the_dopant_percent": 74}], "energies_looked_at_eV": [-1.1, 6.3], "notes": ["The cell's own gap is narrower than that between these edges, since other states lie between them."]}, "LAK, a meta-GGA made for gaps and bonding": {"k_mesh": "3×3×3, through Γ", "spin": "It was started with a moment, and the array's moments are all parallel. An edge's level is the two spins' mean.", "outcome": "It gives no free carriers.", "moment_bohr_magnetons": {"cell": 3.0, "in_the_dopant's_sphere": 2.62, "in_its_neighbours'": 0.08}, "undoped_gap_eV": 1.981, "gap_change_eV": 0.153, "conduction_edge": {"shift_eV": 0.106, "weight_kept_percent": 98, "on_the_dopant_percent": 0.5, "minority_spin_over_majority_eV": 0.02}, "valence_edge": {"shift_eV": -0.048, "weight_kept_percent": 81, "on_the_dopant_percent": 3.8, "split_in_the_majority_spin_between": [{"shift_eV": -0.083, "weight_percent": 81}, {"shift_eV": 0.455, "weight_percent": 8}], "minority_spin_over_majority_eV": 0.071}, "gap_between_the_cell's_filled_and_empty_bands_at_the_k_points_run_eV": 1.313, "conduction_band_at_the_level_that_one_electron_for_each_dopant_would_reach": {"slope_over_the_undoped_band's": 0.96, "with_only_the_seven_nearest_put_down_to_the_array": 0.95, "with_the_array's_own_slowing": 0.94, "weight_kept_percent": 94, "on_the_dopant_percent": 3.3, "mostly_in_its_shell": "d", "on_the_replaced_atom_when_undoped_percent": 1.9}, "scattering_potential_for_electrons_eV_ang3": 68.0, "impurity_bands_in_the_gap": [{"spin": "majority", "mean_eV": 0.49, "range_eV": [0.43, 0.55], "filled_percent": 100, "on_the_dopant_percent": 62, "on_its_neighbours_percent": 20, "can_hold_electrons": 2}, {"spin": "majority", "mean_eV": 0.77, "range_eV": [0.75, 0.81], "filled_percent": 100, "on_the_dopant_percent": 66, "on_its_neighbours_percent": 20, "can_hold_electrons": 1}], "dopant's_own_levels": [{"shell": "d", "lies": "in the gap", "spin": "majority", "mean_eV": 0.59, "range_eV": [0.43, 0.81], "filled_percent": 100, "on_the_dopant_percent": 64}, {"shell": "d", "lies": "in the conduction band", "spin": "majority", "mean_eV": 2.7, "range_eV": [2.6, 2.76], "filled_percent": 0, "on_the_dopant_percent": 78}, {"shell": "d", "lies": "in the conduction band", "spin": "minority", "mean_eV": 4.02, "range_eV": [3.81, 4.12], "filled_percent": 0, "on_the_dopant_percent": 66}, {"shell": "d", "lies": "in the conduction band", "spin": "majority", "mean_eV": 4.37, "range_eV": [4.0, 4.73], "filled_percent": 0, "on_the_dopant_percent": 54}, {"shell": "d", "lies": "in the conduction band", "spin": "minority", "mean_eV": 4.77, "range_eV": [4.54, 5.18], "filled_percent": 0, "on_the_dopant_percent": 77}], "energies_looked_at_eV": [-1.1, 5.6], "notes": ["The cell's own gap is narrower than that between these edges, since other states lie between them."]}, "agreement": "The methods agree on the number of free carriers. At the undoped lattice the gap widens in r²SCAN, TASK and LAK."}, "run_times": ["PBEsol relaxation of a doped cell in VASP, 14 runs (28 to 63 atoms): 80 to 1,256 s each on 8 vCPUs (AMD EPYC, Intel Xeon).", "r²SCAN relaxation of a doped cell in VASP, 5 runs (28 to 63 atoms): 451 to 7,131 s each on 32 vCPUs (AMD EPYC, Intel Xeon).", "r²SCAN relaxation of a doped cell in VASP, 2 runs (28 atoms): 861 to 1,624 s each on 16 vCPUs (AMD EPYC).", "r²SCAN bands of the doped cell in VASP (63 atoms): 2,011 s on 32 vCPUs (AMD EPYC).", "r²SCAN bands of the undoped cell in VASP (63 atoms): 956 s on 32 vCPUs (AMD EPYC).", "TASK bands of the doped cell in VASP (63 atoms): 1,519 s on 32 vCPUs (AMD EPYC).", "TASK bands of the undoped cell in VASP (63 atoms): 1,059 s on 32 vCPUs (AMD EPYC).", "LAK bands of the doped cell in VASP (63 atoms): 1,984 s on 32 vCPUs (AMD EPYC).", "LAK bands of the undoped cell in VASP (63 atoms): 660 s on 32 vCPUs (AMD EPYC).", "HSE06 bands of the doped cell in VASP (63 atoms): 12,384 s on 32 vCPUs (Intel Xeon).", "HSE06 bands of the undoped cell in VASP (63 atoms): 5,249 s on 32 vCPUs (AMD EPYC).", "r²SCAN stress of the doped cell in VASP (63 atoms): 3,654 s on 32 vCPUs (Intel Xeon).", "r²SCAN stress of the undoped cell in VASP (63 atoms): 613 s on 32 vCPUs (AMD EPYC)."]}